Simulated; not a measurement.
{"formula": "Y4Sn2Sb", "space_group": "I-42d", "property": "magnetic ground state among collinear orders", "method": {"name": "r²SCAN", "program": "dft", "known_error": "On metals with no moment on V to Ni or in an f shell in our tests, it told rightly whether a magnet has a net moment or is an antiferromagnet in 4 of 7, gave moments to 7 of 18 that have no magnetic order, and made weak magnets' moments several times too large. Its competing phases and elements may have used any of our builds. Put on one zero, their energies agreed within 0.13 meV per atom in nine of ten, but about one magnetic run in fifty ended in another state."}, "notes": ["The moments are spins alone, and a site's is that within a sphere whose radius is about 0.4 of its atom's shortest bond.", "The values with spin–orbit coupling rest on a further run, with no atom moved and the spins started along c. All the others leave it out.", "The polarisation is averaged over about 0.1 eV."], "caution": "Some of these results are doubtful; see the notes after them.", "values": {"magnetic_order": "ferromagnetic", "kind_of_order_is_decided_in_this_method": true, "net_moment_μB_per_formula_unit": 1.0, "magnetisation_T": 0.059, "site_moments_μB": {"Y": 0.13, "Sn": -0.05, "Sb": -0.03}, "spin_polarisation_at_fermi_level_percent": 92, "with_spin_orbit": {"net_spin_moment_μB_per_formula_unit": 1.02}, "without_it_on_the_same_k_points": {"net_spin_moment_μB_per_formula_unit": 1.03}, "list_of_orders": [{"order": "parallel spins", "energy_meV_per_magnetic_atom": 0}, {"order": "no moments", "energy_meV_per_magnetic_atom": 8.7}]}, "structure": {"cell": {"a": 9.266, "c": 9.275}, "sites": [["Y", "16e", 0.0718, 0.1793, 0.305], ["Sn", "8d", 0.374, 0.25, 0.125], ["Sb", "4a", 0, 0, 0]], "relaxed_in": "r²SCAN", "starting_structure": "a calculated one from the Alexandria database"}, "ground_state": {"method": "r²SCAN", "program": "dft", "energy_above_hull_meV_per_atom": 39}, "notes_on_the_results": {"notes": ["By their coarse meshes of k-points, the list's energies can be several meV off.", "DFT often gives a metal weak moments that the real one lacks, so this one's may not be real.", "This is the lowest state found from eight collinear starts. The list's distances and energies, per Y, are from rougher runs with fewer k-points, on the structure relaxed from parallel spins. With the full k-points, and relaxed only where that promised a gain, the best other state lies 8.2 meV per Y higher."]}}